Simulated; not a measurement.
{"series": "Core levels after adsorption of SiMe3(NC4H8) on the close-packed faces of bare metals", "what_changes": "the metal", "about": "These values are gathered from the members' own records, and the series may have further members that aren't given here. A pair of members is compared in the methods that have both. The methods disagree on it if two put it in opposite orders, each by more than any stated margin, and it's otherwise too close to tell if one is within that margin. Signs are counted likewise. A percentage is null where the mean size is within the margin. Agreement between methods doesn't show that they're right.", "quantities": [{"quantity": "Si 2p3/2 binding energy from the Fermi level, in eV", "methods_and_checks": ["Plane-wave PAW DFT in VASP 6.6.1, as the difference of total energies with and without a core hole, corrected on a surface for the hole's periodic images. Each functional takes the same structure, which r²SCAN+rVV10 in our DFT code relaxed, mostly from a learned potential's proposal. Each element's binding energies are tied to one measured line, so the functionals' agreement on their size shows little, and it's their changes between members that test them. The runs have a frozen core, and on our test molecules r²SCAN's 2p shifts of Al, Si, P and S were on average 6 to 7% larger than all-electron PySCF's, by up to 0.6 eV, and some metals' were off by as large a share or more. A small shift whose initial- and final-state parts nearly cancel can be off by a larger one. A member with unlike atoms of an element gives the sort that its note names. Unless the quantity names an element, that atom can be of another element from one member to the next, as the one that binds comes first. Outside metals each face has its own zero, its vacuum level, so a change of binding energy between faces includes that of their potentials, and spectra wouldn't show it as it stands. Members can differ in their site and coverage, and their own records have the known errors."], "members": [{"member": "bare Cu(111)", "note": "2p3/2 of Si in SiMe3(NC4H8), bonded to N and 3 C; its sort is unchecked against measurements", "r²SCAN": 100.8, "RPBE": 100.82, "PBEsol": 100.69}, {"member": "bare Ru(0001)", "note": "2p3/2 of Si in SiMe3(NC4H8), bonded to N and 3 C; its own record has a doubt; its sort is unchecked against measurements. With a hole in every cell the work function is under 2 eV, so the species probably draws too many electrons.", "r²SCAN": 101.11, "RPBE": 101.05, "PBEsol": 100.96}, {"member": "bare W(110)", "note": "2p3/2 of Si in SiMe3(NC4H8), bonded to N and 3 C; its own record has a doubt; its sort is unchecked against measurements. With a hole in every cell the work function is under 2 eV, so the species probably draws too many electrons.", "r²SCAN": 101.26, "RPBE": 101.24, "PBEsol": 101.17}], "agreement": {"margin": 0.1, "all methods": {"on_each_member's_sign": {"agree": 3, "disagree": 0}, "on_each_pair's_order": {"agree": 3, "disagree": 0}}, "RPBE against r²SCAN": {"on_each_member's_sign": {"agree": 3, "disagree": 0}, "on_each_pair's_order": {"agree": 3, "disagree": 0}, "mean_difference": -0.02, "mean_absolute_difference_as_percent_of_the_mean_size": 0.0, "mean_absolute_difference_in_changes_between_members_as_percent_of_their_mean_size": 17.4}, "PBEsol against r²SCAN": {"on_each_member's_sign": {"agree": 3, "disagree": 0}, "on_each_pair's_order": {"agree": 3, "disagree": 0}, "mean_difference": -0.117, "mean_absolute_difference_as_percent_of_the_mean_size": 0.1, "mean_absolute_difference_in_changes_between_members_as_percent_of_their_mean_size": 13.0}}}, {"quantity": "shift from free SiMe3(NC4H8)'s Si bonded to N and 3 C, in eV", "methods_and_checks": ["Plane-wave PAW DFT in VASP 6.6.1, as the difference of total energies with and without a core hole, corrected on a surface for the hole's periodic images. Each functional takes the same structure, which r²SCAN+rVV10 in our DFT code relaxed, mostly from a learned potential's proposal. Each element's binding energies are tied to one measured line, so the functionals' agreement on their size shows little, and it's their changes between members that test them. The runs have a frozen core, and on our test molecules r²SCAN's 2p shifts of Al, Si, P and S were on average 6 to 7% larger than all-electron PySCF's, by up to 0.6 eV, and some metals' were off by as large a share or more. A small shift whose initial- and final-state parts nearly cancel can be off by a larger one. A member with unlike atoms of an element gives the sort that its note names. Unless the quantity names an element, that atom can be of another element from one member to the next, as the one that binds comes first. Outside metals each face has its own zero, its vacuum level, so a change of binding energy between faces includes that of their potentials, and spectra wouldn't show it as it stands. Members can differ in their site and coverage, and their own records have the known errors."], "members": [{"member": "bare Cu(111)", "note": "2p3/2 of Si in SiMe3(NC4H8), bonded to N and 3 C; counted from free SiMe3(NC4H8)'s Si bonded to N and 3 C; its sort is unchecked against measurements", "r²SCAN": -0.05, "RPBE": -0.2, "PBEsol": -0.09}, {"member": "bare Ru(0001)", "note": "2p3/2 of Si in SiMe3(NC4H8), bonded to N and 3 C; counted from free SiMe3(NC4H8)'s Si bonded to N and 3 C; its own record has a doubt; its sort is unchecked against measurements. With a hole in every cell the work function is under 2 eV, so the species probably draws too many electrons.", "r²SCAN": 0.46, "RPBE": 0.29, "PBEsol": 0.43}, {"member": "bare W(110)", "note": "2p3/2 of Si in SiMe3(NC4H8), bonded to N and 3 C; counted from free SiMe3(NC4H8)'s Si bonded to N and 3 C; its own record has a doubt; its sort is unchecked against measurements. With a hole in every cell the work function is under 2 eV, so the species probably draws too many electrons.", "r²SCAN": 0.48, "RPBE": 0.29, "PBEsol": 0.39}], "agreement": {"margin": 0.1, "all methods": {"on_each_member's_sign": {"agree": 2, "disagree": 0, "too_close_to_tell": 1}, "on_each_pair's_order": {"agree": 2, "disagree": 0, "too_close_to_tell": 1}}, "RPBE against r²SCAN": {"on_each_member's_sign": {"agree": 2, "disagree": 0, "too_close_to_tell": 1}, "on_each_pair's_order": {"agree": 2, "disagree": 0, "too_close_to_tell": 1}, "mean_difference": -0.17, "mean_absolute_difference_as_percent_of_the_mean_size": 51.5, "mean_absolute_difference_in_changes_between_members_as_percent_of_their_mean_size": 7.5}, "PBEsol against r²SCAN": {"on_each_member's_sign": {"agree": 2, "disagree": 0, "too_close_to_tell": 1}, "on_each_pair's_order": {"agree": 2, "disagree": 0, "too_close_to_tell": 1}, "mean_difference": -0.0533, "mean_absolute_difference_as_percent_of_the_mean_size": 16.2, "mean_absolute_difference_in_changes_between_members_as_percent_of_their_mean_size": 11.3}}}, {"quantity": "N 1s binding energy from the Fermi level, in eV", "methods_and_checks": ["Plane-wave PAW DFT in VASP 6.6.1, as the difference of total energies with and without a core hole, corrected on a surface for the hole's periodic images. Each functional takes the same structure, which r²SCAN+rVV10 in our DFT code relaxed, mostly from a learned potential's proposal. Each element's binding energies are tied to one measured line, so the functionals' agreement on their size shows little, and it's their changes between members that test them. The runs have a frozen core, and on our test molecules r²SCAN's 2p shifts of Al, Si, P and S were on average 6 to 7% larger than all-electron PySCF's, by up to 0.6 eV, and some metals' were off by as large a share or more. A small shift whose initial- and final-state parts nearly cancel can be off by a larger one. A member with unlike atoms of an element gives the sort that its note names. Unless the quantity names an element, that atom can be of another element from one member to the next, as the one that binds comes first. Outside metals each face has its own zero, its vacuum level, so a change of binding energy between faces includes that of their potentials, and spectra wouldn't show it as it stands. Members can differ in their site and coverage, and their own records have the known errors."], "members": [{"member": "bare Cu(111)", "note": "1s of N in SiMe3(NC4H8), bonded to 2 C and Si, and to Cu of the surface; its sort is unchecked against measurements", "r²SCAN": 398.57, "RPBE": 398.61, "PBEsol": 398.65}, {"member": "bare Ru(0001)", "note": "1s of N in SiMe3(NC4H8), bonded to 2 C and Si, and to Ru of the surface; its sort is unchecked against measurements", "r²SCAN": 399.06, "RPBE": 399.06, "PBEsol": 399.14}, {"member": "bare W(110)", "note": "1s of N in SiMe3(NC4H8), bonded to 2 C and Si, and to W of the surface; its sort is unchecked against measurements", "r²SCAN": 399.33, "RPBE": 399.34, "PBEsol": 399.45}], "agreement": {"margin": 0.1, "all methods": {"on_each_member's_sign": {"agree": 3, "disagree": 0}, "on_each_pair's_order": {"agree": 3, "disagree": 0}}, "RPBE against r²SCAN": {"on_each_member's_sign": {"agree": 3, "disagree": 0}, "on_each_pair's_order": {"agree": 3, "disagree": 0}, "mean_difference": 0.0167, "mean_absolute_difference_as_percent_of_the_mean_size": 0.0, "mean_absolute_difference_in_changes_between_members_as_percent_of_their_mean_size": 5.3}, "PBEsol against r²SCAN": {"on_each_member's_sign": {"agree": 3, "disagree": 0}, "on_each_pair's_order": {"agree": 3, "disagree": 0}, "mean_difference": 0.0933, "mean_absolute_difference_as_percent_of_the_mean_size": 0.0, "mean_absolute_difference_in_changes_between_members_as_percent_of_their_mean_size": 5.3}}}, {"quantity": "shift from free SiMe3(NC4H8)'s N bonded to 2 C and Si, in eV", "methods_and_checks": ["Plane-wave PAW DFT in VASP 6.6.1, as the difference of total energies with and without a core hole, corrected on a surface for the hole's periodic images. Each functional takes the same structure, which r²SCAN+rVV10 in our DFT code relaxed, mostly from a learned potential's proposal. Each element's binding energies are tied to one measured line, so the functionals' agreement on their size shows little, and it's their changes between members that test them. The runs have a frozen core, and on our test molecules r²SCAN's 2p shifts of Al, Si, P and S were on average 6 to 7% larger than all-electron PySCF's, by up to 0.6 eV, and some metals' were off by as large a share or more. A small shift whose initial- and final-state parts nearly cancel can be off by a larger one. A member with unlike atoms of an element gives the sort that its note names. Unless the quantity names an element, that atom can be of another element from one member to the next, as the one that binds comes first. Outside metals each face has its own zero, its vacuum level, so a change of binding energy between faces includes that of their potentials, and spectra wouldn't show it as it stands. Members can differ in their site and coverage, and their own records have the known errors."], "members": [{"member": "bare Cu(111)", "note": "1s of N in SiMe3(NC4H8), bonded to 2 C and Si, and to Cu of the surface; counted from free SiMe3(NC4H8)'s N bonded to 2 C and Si; its sort is unchecked against measurements", "r²SCAN": 0.08, "RPBE": -0.07, "PBEsol": 0.07}, {"member": "bare Ru(0001)", "note": "1s of N in SiMe3(NC4H8), bonded to 2 C and Si, and to Ru of the surface; counted from free SiMe3(NC4H8)'s N bonded to 2 C and Si; its sort is unchecked against measurements", "r²SCAN": 0.78, "RPBE": 0.63, "PBEsol": 0.81}, {"member": "bare W(110)", "note": "1s of N in SiMe3(NC4H8), bonded to 2 C and Si, and to W of the surface; counted from free SiMe3(NC4H8)'s N bonded to 2 C and Si; its sort is unchecked against measurements", "r²SCAN": 0.92, "RPBE": 0.73, "PBEsol": 0.86}], "agreement": {"margin": 0.1, "all methods": {"on_each_member's_sign": {"agree": 2, "disagree": 0, "too_close_to_tell": 1}, "on_each_pair's_order": {"agree": 2, "disagree": 0, "too_close_to_tell": 1}}, "RPBE against r²SCAN": {"on_each_member's_sign": {"agree": 2, "disagree": 0, "too_close_to_tell": 1}, "on_each_pair's_order": {"agree": 2, "disagree": 0, "too_close_to_tell": 1}, "mean_difference": -0.163, "mean_absolute_difference_as_percent_of_the_mean_size": 27.5, "mean_absolute_difference_in_changes_between_members_as_percent_of_their_mean_size": 4.8}, "PBEsol against r²SCAN": {"on_each_member's_sign": {"agree": 2, "disagree": 0, "too_close_to_tell": 1}, "on_each_pair's_order": {"agree": 2, "disagree": 0, "too_close_to_tell": 1}, "mean_difference": -0.0133, "mean_absolute_difference_as_percent_of_the_mean_size": 5.6, "mean_absolute_difference_in_changes_between_members_as_percent_of_their_mean_size": 10.7}}}, {"quantity": "C 1s binding energy from the Fermi level, in eV", "methods_and_checks": ["Plane-wave PAW DFT in VASP 6.6.1, as the difference of total energies with and without a core hole, corrected on a surface for the hole's periodic images. Each functional takes the same structure, which r²SCAN+rVV10 in our DFT code relaxed, mostly from a learned potential's proposal. Each element's binding energies are tied to one measured line, so the functionals' agreement on their size shows little, and it's their changes between members that test them. The runs have a frozen core, and on our test molecules r²SCAN's 2p shifts of Al, Si, P and S were on average 6 to 7% larger than all-electron PySCF's, by up to 0.6 eV, and some metals' were off by as large a share or more. A small shift whose initial- and final-state parts nearly cancel can be off by a larger one. A member with unlike atoms of an element gives the sort that its note names. Unless the quantity names an element, that atom can be of another element from one member to the next, as the one that binds comes first. Outside metals each face has its own zero, its vacuum level, so a change of binding energy between faces includes that of their potentials, and spectra wouldn't show it as it stands. Members can differ in their site and coverage, and their own records have the known errors."], "members": [{"member": "bare Cu(111)", "note": "1s of C in SiMe3(NC4H8), bonded to 2 H, N and C; its sort is unchecked against measurements", "r²SCAN": 285.41, "RPBE": 285.42, "PBEsol": 285.34}, {"member": "bare Ru(0001)", "note": "1s of C in SiMe3(NC4H8), bonded to 2 H, N and C; its sort is unchecked against measurements", "r²SCAN": 285.59, "RPBE": 285.53, "PBEsol": 285.49}, {"member": "bare W(110)", "note": "1s of C in SiMe3(NC4H8), bonded to 2 H, N and C; its sort is unchecked against measurements", "r²SCAN": 285.72, "RPBE": 285.68, "PBEsol": 285.67}], "agreement": {"margin": 0.1, "all methods": {"on_each_member's_sign": {"agree": 3, "disagree": 0}, "on_each_pair's_order": {"agree": 3, "disagree": 0}}, "RPBE against r²SCAN": {"on_each_member's_sign": {"agree": 3, "disagree": 0}, "on_each_pair's_order": {"agree": 3, "disagree": 0}, "mean_difference": -0.03, "mean_absolute_difference_as_percent_of_the_mean_size": 0.0, "mean_absolute_difference_in_changes_between_members_as_percent_of_their_mean_size": 22.6}, "PBEsol against r²SCAN": {"on_each_member's_sign": {"agree": 3, "disagree": 0}, "on_each_pair's_order": {"agree": 3, "disagree": 0}, "mean_difference": -0.0733, "mean_absolute_difference_as_percent_of_the_mean_size": 0.0, "mean_absolute_difference_in_changes_between_members_as_percent_of_their_mean_size": 16.1}}}, {"quantity": "shift from free SiMe3(NC4H8)'s C bonded to 2 H, N and C, in eV", "methods_and_checks": ["Plane-wave PAW DFT in VASP 6.6.1, as the difference of total energies with and without a core hole, corrected on a surface for the hole's periodic images. Each functional takes the same structure, which r²SCAN+rVV10 in our DFT code relaxed, mostly from a learned potential's proposal. Each element's binding energies are tied to one measured line, so the functionals' agreement on their size shows little, and it's their changes between members that test them. The runs have a frozen core, and on our test molecules r²SCAN's 2p shifts of Al, Si, P and S were on average 6 to 7% larger than all-electron PySCF's, by up to 0.6 eV, and some metals' were off by as large a share or more. A small shift whose initial- and final-state parts nearly cancel can be off by a larger one. A member with unlike atoms of an element gives the sort that its note names. Unless the quantity names an element, that atom can be of another element from one member to the next, as the one that binds comes first. Outside metals each face has its own zero, its vacuum level, so a change of binding energy between faces includes that of their potentials, and spectra wouldn't show it as it stands. Members can differ in their site and coverage, and their own records have the known errors."], "members": [{"member": "bare Cu(111)", "note": "1s of C in SiMe3(NC4H8), bonded to 2 H, N and C; counted from free SiMe3(NC4H8)'s C bonded to 2 H, N and C; its sort is unchecked against measurements", "r²SCAN": -0.75, "RPBE": -0.92, "PBEsol": -0.78}, {"member": "bare Ru(0001)", "note": "1s of C in SiMe3(NC4H8), bonded to 2 H, N and C; counted from free SiMe3(NC4H8)'s C bonded to 2 H, N and C; its sort is unchecked against measurements", "r²SCAN": -0.38, "RPBE": -0.54, "PBEsol": -0.38}, {"member": "bare W(110)", "note": "1s of C in SiMe3(NC4H8), bonded to 2 H, N and C; counted from free SiMe3(NC4H8)'s C bonded to 2 H, N and C; its sort is unchecked against measurements", "r²SCAN": -0.38, "RPBE": -0.58, "PBEsol": -0.46}], "agreement": {"margin": 0.1, "all methods": {"on_each_member's_sign": {"agree": 3, "disagree": 0}, "on_each_pair's_order": {"agree": 2, "disagree": 0, "too_close_to_tell": 1}}, "RPBE against r²SCAN": {"on_each_member's_sign": {"agree": 3, "disagree": 0}, "on_each_pair's_order": {"agree": 2, "disagree": 0, "too_close_to_tell": 1}, "mean_difference": -0.177, "mean_absolute_difference_as_percent_of_the_mean_size": 35.1, "mean_absolute_difference_in_changes_between_members_as_percent_of_their_mean_size": 10.8}, "PBEsol against r²SCAN": {"on_each_member's_sign": {"agree": 3, "disagree": 0}, "on_each_pair's_order": {"agree": 2, "disagree": 0, "too_close_to_tell": 1}, "mean_difference": -0.0367, "mean_absolute_difference_as_percent_of_the_mean_size": 7.3, "mean_absolute_difference_in_changes_between_members_as_percent_of_their_mean_size": 21.6}}}, {"quantity": "shift from free SiMe3(NC4H8)'s C bonded to 3 H and Si, in eV", "methods_and_checks": ["Plane-wave PAW DFT in VASP 6.6.1, as the difference of total energies with and without a core hole, corrected on a surface for the hole's periodic images. Each functional takes the same structure, which r²SCAN+rVV10 in our DFT code relaxed, mostly from a learned potential's proposal. Each element's binding energies are tied to one measured line, so the functionals' agreement on their size shows little, and it's their changes between members that test them. The runs have a frozen core, and on our test molecules r²SCAN's 2p shifts of Al, Si, P and S were on average 6 to 7% larger than all-electron PySCF's, by up to 0.6 eV, and some metals' were off by as large a share or more. A small shift whose initial- and final-state parts nearly cancel can be off by a larger one. A member with unlike atoms of an element gives the sort that its note names. Unless the quantity names an element, that atom can be of another element from one member to the next, as the one that binds comes first. Outside metals each face has its own zero, its vacuum level, so a change of binding energy between faces includes that of their potentials, and spectra wouldn't show it as it stands. Members can differ in their site and coverage, and their own records have the known errors."], "members": [{"member": "bare Cu(111)", "note": "1s of C in SiMe3(NC4H8), bonded to 3 H and Si; counted from free SiMe3(NC4H8)'s C bonded to 3 H and Si; its sort is unchecked against measurements", "r²SCAN": -0.77, "RPBE": -0.93, "PBEsol": -0.8}, {"member": "bare Ru(0001)", "note": "1s of C in SiMe3(NC4H8), bonded to 3 H and Si; counted from free SiMe3(NC4H8)'s C bonded to 3 H and Si; its own record has a doubt; its sort is unchecked against measurements. With a hole in every cell the work function is under 2 eV, so the species probably draws too many electrons.", "r²SCAN": 0.6, "RPBE": 0.36, "PBEsol": 0.53}, {"member": "bare W(110)", "note": "1s of C in SiMe3(NC4H8), bonded to 3 H and Si; counted from free SiMe3(NC4H8)'s C bonded to 3 H and Si; its sort is unchecked against measurements", "r²SCAN": -0.42, "RPBE": -0.61, "PBEsol": -0.49}], "agreement": {"margin": 0.1, "all methods": {"on_each_member's_sign": {"agree": 3, "disagree": 0}, "on_each_pair's_order": {"agree": 3, "disagree": 0}}, "RPBE against r²SCAN": {"on_each_member's_sign": {"agree": 3, "disagree": 0}, "on_each_pair's_order": {"agree": 3, "disagree": 0}, "mean_difference": -0.197, "mean_absolute_difference_as_percent_of_the_mean_size": 33.0, "mean_absolute_difference_in_changes_between_members_as_percent_of_their_mean_size": 5.8}, "PBEsol against r²SCAN": {"on_each_member's_sign": {"agree": 3, "disagree": 0}, "on_each_pair's_order": {"agree": 3, "disagree": 0}, "mean_difference": -0.0567, "mean_absolute_difference_as_percent_of_the_mean_size": 9.5, "mean_absolute_difference_in_changes_between_members_as_percent_of_their_mean_size": 2.9}}}, {"quantity": "shift from free SiMe3(NC4H8)'s C bonded to 2 H and 2 C, in eV", "methods_and_checks": ["Plane-wave PAW DFT in VASP 6.6.1, as the difference of total energies with and without a core hole, corrected on a surface for the hole's periodic images. Each functional takes the same structure, which r²SCAN+rVV10 in our DFT code relaxed, mostly from a learned potential's proposal. Each element's binding energies are tied to one measured line, so the functionals' agreement on their size shows little, and it's their changes between members that test them. The runs have a frozen core, and on our test molecules r²SCAN's 2p shifts of Al, Si, P and S were on average 6 to 7% larger than all-electron PySCF's, by up to 0.6 eV, and some metals' were off by as large a share or more. A small shift whose initial- and final-state parts nearly cancel can be off by a larger one. A member with unlike atoms of an element gives the sort that its note names. Unless the quantity names an element, that atom can be of another element from one member to the next, as the one that binds comes first. Outside metals each face has its own zero, its vacuum level, so a change of binding energy between faces includes that of their potentials, and spectra wouldn't show it as it stands. Members can differ in their site and coverage, and their own records have the known errors."], "members": [{"member": "bare Cu(111)", "note": "1s of C in SiMe3(NC4H8), bonded to 2 H and 2 C; counted from free SiMe3(NC4H8)'s C bonded to 2 H and 2 C; its sort is unchecked against measurements", "r²SCAN": -0.83, "RPBE": -0.99, "PBEsol": -0.87}, {"member": "bare Ru(0001)", "note": "1s of C in SiMe3(NC4H8), bonded to 2 H and 2 C; counted from free SiMe3(NC4H8)'s C bonded to 2 H and 2 C; its own record has a doubt; its sort is unchecked against measurements. With a hole in every cell the work function is under 2 eV, so the species probably draws too many electrons.", "r²SCAN": 0.0, "RPBE": -0.16, "PBEsol": -0.03}, {"member": "bare W(110)", "note": "1s of C in SiMe3(NC4H8), bonded to 2 H and 2 C; counted from free SiMe3(NC4H8)'s C bonded to 2 H and 2 C; its sort is unchecked against measurements", "r²SCAN": 0.01, "RPBE": -0.18, "PBEsol": -0.09}], "agreement": {"margin": 0.1, "all methods": {"on_each_member's_sign": {"agree": 1, "disagree": 0, "too_close_to_tell": 2}, "on_each_pair's_order": {"agree": 2, "disagree": 0, "too_close_to_tell": 1}}, "RPBE against r²SCAN": {"on_each_member's_sign": {"agree": 1, "disagree": 0, "too_close_to_tell": 2}, "on_each_pair's_order": {"agree": 2, "disagree": 0, "too_close_to_tell": 1}, "mean_difference": -0.17, "mean_absolute_difference_as_percent_of_the_mean_size": 60.7, "mean_absolute_difference_in_changes_between_members_as_percent_of_their_mean_size": 3.6}, "PBEsol against r²SCAN": {"on_each_member's_sign": {"agree": 1, "disagree": 0, "too_close_to_tell": 2}, "on_each_pair's_order": {"agree": 2, "disagree": 0, "too_close_to_tell": 1}, "mean_difference": -0.0567, "mean_absolute_difference_as_percent_of_the_mean_size": 20.2, "mean_absolute_difference_in_changes_between_members_as_percent_of_their_mean_size": 8.3}}}, {"quantity": "shift from the substrate's own line, of a surface atom that the species has changed, in eV", "methods_and_checks": ["Plane-wave PAW DFT in VASP 6.6.1, as the difference of total energies with and without a core hole, corrected on a surface for the hole's periodic images. Each functional takes the same structure, which r²SCAN+rVV10 in our DFT code relaxed, mostly from a learned potential's proposal. Each element's binding energies are tied to one measured line, so the functionals' agreement on their size shows little, and it's their changes between members that test them. The runs have a frozen core, and on our test molecules r²SCAN's 2p shifts of Al, Si, P and S were on average 6 to 7% larger than all-electron PySCF's, by up to 0.6 eV, and some metals' were off by as large a share or more. A small shift whose initial- and final-state parts nearly cancel can be off by a larger one. A member with unlike atoms of an element gives the sort that its note names. Unless the quantity names an element, that atom can be of another element from one member to the next, as the one that binds comes first. Outside metals each face has its own zero, its vacuum level, so a change of binding energy between faces includes that of their potentials, and spectra wouldn't show it as it stands. Members can differ in their site and coverage, and their own records have the known errors."], "members": [{"member": "bare Cu(111)", "note": "2p3/2 of surface Cu bonded to 9 Cu, and to N of the species; its sort is unchecked against measurements", "r²SCAN": -0.45, "RPBE": -0.46, "PBEsol": -0.47}, {"member": "bare Ru(0001)", "note": "3d5/2 of surface Ru bonded to 9 Ru, and to N of the species; its sort is unchecked against measurements", "r²SCAN": -0.25, "RPBE": -0.25, "PBEsol": -0.21}, {"member": "bare W(110)", "note": "4f7/2 of surface W bonded to 10 W, and to N of the species; its sort is unchecked against measurements", "r²SCAN": -0.05, "RPBE": -0.05, "PBEsol": -0.03}], "agreement": {"margin": 0.1, "all methods": {"on_each_member's_sign": {"agree": 2, "disagree": 0, "too_close_to_tell": 1}, "on_each_pair's_order": {"agree": 3, "disagree": 0}}, "RPBE against r²SCAN": {"on_each_member's_sign": {"agree": 2, "disagree": 0, "too_close_to_tell": 1}, "on_each_pair's_order": {"agree": 3, "disagree": 0}, "mean_difference": -0.00333, "mean_absolute_difference_as_percent_of_the_mean_size": 1.3, "mean_absolute_difference_in_changes_between_members_as_percent_of_their_mean_size": 2.5}, "PBEsol against r²SCAN": {"on_each_member's_sign": {"agree": 2, "disagree": 0, "too_close_to_tell": 1}, "on_each_pair's_order": {"agree": 3, "disagree": 0}, "mean_difference": 0.0133, "mean_absolute_difference_as_percent_of_the_mean_size": 10.7, "mean_absolute_difference_in_changes_between_members_as_percent_of_their_mean_size": 15.0}}}]}